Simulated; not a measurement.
{"formula": "TiIrPd", "space_group": "Cmcm", "property": "Bader charges", "method": {"name": "r²SCAN, with Bader's analysis of the density", "program": "our DFT code", "known_error": "In our tests on over 100 crystals, our DFT code's and VASP's mean charges of an element differed by 0.01 e in the median, and by about 0.3 e at most, in perchlorates, where our DFT code's match a calculation with all the electrons."}, "notes": ["A Bader charge is not an oxidation state: in a salt it's usually smaller, and in an alloy it also counts how the atoms share the space.", "Our own script averages the atoms' charges, and gives any maximum of the density on a bond between two like atoms of a non-metal or metalloid to those atoms.", "Electrons between the atoms, as in an electride, count as an atom's unless the density has a maximum there.", "The values leave out spin–orbit coupling."], "structure": {"cell": {"a": 3.642, "b": 12.297, "c": 3.94}, "sites": [["Ti", "4c", 0, 0.0898, 0.25], ["Ir", "4c", 0, 0.4196, 0.25], ["Pd", "4c", 0, 0.7452, 0.25]], "relaxed_in": "r²SCAN", "starting_structure": "a calculated one from the Alexandria database"}, "values": {"mean_charges_e": {"Ti": 1.57, "Ir": -1.09, "Pd": -0.48}, "mean_basin_volumes_Å3": {"Ti": 9.0, "Ir": 19.5, "Pd": 15.6}}, "ground_state": {"method": "r²SCAN", "program": "our DFT code", "energy_above_hull_meV_per_atom": 104, "magnetic_order": "none"}, "run_times": {"this_property": ["Our DFT code, r²SCAN single point with Bader charges (6 atoms, 972 k-points): 42 s on 4 vCPUs (Intel Xeon)."]}}